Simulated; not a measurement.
{"formula": "NbMnSi", "space_group": "P-62m", "property": "surface energy and work function", "of": {"face": "(1 0 -1 0)", "termination": "Nb, with Si at 0.43 Å beneath it as cut"}, "method": {"name": "r²SCAN on a slab", "program": "dft", "known_error": "In our r²SCAN tests on four faces of Fe and Ni, work functions were 0.25 to 1.0 eV too low, and Fe's mean surface energy matched measurement; other magnets' are untested."}, "notes": ["The slab was started in the crystal's magnetic order, and no other was tried at the face.", "The surface stress is rough: in our test on one face of a metal, it went from 0.8 to 1.9 N/m with the mesh and the thickness.", "The moments are sizes, for each element's outermost atoms, however deep those lie. Each is within a sphere whose radius is about 0.4 of its atom's shortest bond, so a change in that bond at the face changes the value by that alone.", "The slab is bare and stoichiometric. A learned potential (PET-OMat) chose its cut and starting positions, from which r²SCAN relaxed it. A reconstruction may have been missed, and no other thickness was tried.", "The remaining notes are on the crystal's structure and ground state.", "A real form can lie above another if it is made at high pressure or temperature. DFT can also misrank two forms, as r²SCAN puts rutile above anatase, and hcp Co above bcc.", "r²SCAN can give a metal moments that are too large, or that the real one lacks, and can choose the wrong order."], "caution": "The crystal's structure or ground state is in some doubt; see the notes after the results.", "values": {"surface_energy_J_per_m2": 2.75, "work_function_eV": 3.77, "tensile_surface_stress_averaged_over_directions_N_per_m": 0.6, "outer_atoms_move_out_from_slab_middle_A": {"Nb": -0.17}, "moment_within_spheres_of_topmost_atoms_μB": {"Mn": 3.59}, "their_moment_within_spheres_in_the_crystal_μB": {"Mn": 2.82}}, "structure": {"cell": {"a": 6.495, "c": 3.537}, "sites": [["Nb", "3f", 0.4112, 0, 0], ["Mn", "3g", 0.7503, 0, 0.5], ["Si", "1a", 0, 0, 0], ["Si", "2d", "1/3", "2/3", 0.5]], "relaxed_in": "r²SCAN", "starting_structure": "a measured one from the Crystallography Open Database", "slab": {"atoms": 18, "thickness_A": 11.3, "surface_cell": {"a": 3.54, "b": 6.49, "gamma": 90.0}}}, "ground_state": {"method": "r²SCAN", "program": "dft", "energy_above_hull_meV_per_atom": 11, "magnetic_order": "antiferromagnetic"}, "notes_on_the_results": {"notes": ["The cut breaks 17.4 Nb–Mn (2.83 Å), 17.4 Nb–Nb (3.40 to 3.41 Å), 17.4 Nb–Si (2.64 Å) and 8.7 Mn–Si (2.47 Å) bonds per nm², for the two new faces together.", "The remaining notes are on the crystal's structure and ground state.", "The crystal lies 11 meV per atom above another structure of this formula, one built by analogy with a form of NbFeSi, in space group Pnma.", "In its magnetic order, a distortion shifts atoms by up to 0.02 Å, which is averaged out in the structure that is given."]}, "run_times": {"this_property": ["The learned potential PET-OMat, first guess at the structure, which DFT may not use (18 atoms): 11 s on 4 vCPUs (Intel Xeon).", "The learned potential PET-OMat, screening and relaxations of candidate slabs, 4 runs: from 27 s (at most 96 atoms, 1 face) to 3.6 min (at most 96 atoms, 8 faces) on 16 vCPUs, summing to 7.4 min.", "r²SCAN relaxation in a fixed cell (90 atoms, 16 k-points, spin-polarised, cell with vacuum, 7 steps): 4.5 min on 16 vCPUs (AMD EPYC).", "r²SCAN single point (90 atoms, 30 k-points, spin-polarised, cell with vacuum): 13 s on one H100 GPU.", "r²SCAN single point (18 atoms, 840 k-points, spin-polarised): 69 s on 16 vCPUs (AMD EPYC).", "r²SCAN relaxation in a fixed cell, 2 runs (spin-polarised, cell with vacuum): 83 s (18 atoms, 66 k-points, 5 steps) and 3.6 min (54 atoms, 24 k-points, 7 steps) on 16 vCPUs (Intel Xeon).", "r²SCAN single point, 4 runs (spin-polarised): from 60 s (18 atoms, 855 k-points) to 8.9 min (54 atoms, 45 k-points, cell with vacuum) on 16 vCPUs (Intel Xeon), summing to 12 min.", "Together these used 8.2 vCPU-hours and 13 s of an H100.", "These runs were for 3 cuts of its faces together."]}}